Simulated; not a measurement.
{"material": "amorphous SiO₂/largely crystalline HfO₂ with an oxide layer of 75% Al and 25% P", "family": "dipole layers between amorphous silica and largely crystalline hafnia", "design": {"dopant": "Al", "codopant": "P", "share": 25}, "added_cations_1e14_per_cm2": {"Al": 5.44, "P": 1.81}, "method": "Learned potentials made this structure. NEP89 quenched the two films, and PET-MAD relaxed them, and then, with every mass set to 25 u, melted the middle of the stack at 5000 K, held it at 3200 K for 4.5 ps, cooled it to 1400 K in 9 ps and then to 100 K, and relaxed it. r²SCAN at 500 eV (PAW, Γ point, dipole correction) then relaxed it for up to 12 steps, towards 0.12 eV/Å. Atoms tagged 0 stayed where the potentials put them, and those tagged 2 moved as one body. The undoped stacks' and crystalline oxides' values were calculated beforehand in the DFT code, with the same PAW files. A threshold shift is the vacuum step of a blank, which is the same stack with a layer of HfO₂, less this stack's. In trials with P alone, no chain of bonds joined the silica to the hafnia in 3 of 16 cells. The shift of such a cell is that of two separate faces with the oxide between them, and not of a bonded gate stack.", "check_against_measurements": "This method missed its check: for six elements, differences between mean shifts were 0.32 V off, where 0.25 was allowed and predicting no change gives 0.44. That supports a large change's direction, and not its size. The other quantities are unchecked. Measured with Al alone, in other stacks: +40 mV for each 10¹⁴/cm² (Suarez-Segovia et al., IEEE Electron Device Letters), and +0.12 V for 0.56 nm of its oxide (Zheng et al., IEEE Transactions on Electron Devices, 2022). No measured shift was compared for P.", "limits": "There is no silicon channel, gate metal or fixed charge, and the layer was put at the interface by hand. The potentials have no explicit long-range electrostatics. PET-MAD's energies favour large dipoles more than r²SCAN's do, so it probably exaggerates differences between layers. The slab's free faces can set its gap. The melt's height is fixed by an assumed volume for each oxide, which the added thickness mostly repeats.", "note": "This is one small glass. Its step scatters from glass to glass by 0.6 to 1.2 V, depending on the layer, so only the mean of many is a prediction. A state's shares are as the DFT code divides it among the atoms, and another division would give other shares.", "zero_of_the_shifts": "The blank only adds HfO₂ to HfO₂, which should shift nothing, yet its vacuum step lies 0.26 ± 0.05 V from that of the stack with no layer, for an unknown cause. So the zero of these shifts is unsure by about that much, and those from the blank were mostly more negative than the measured ones.", "threshold_shift_of_all_cells_V": {"mean": 0.041, "standard_error": 0.094, "cells": 127, "mean_from_the_stack_with_no_layer": 0.302}, "r2SCAN": {"vacuum_step_hafnia_less_silica_eV": -1.629, "slab_gap_eV": 3.888, "highest_filled_state_shares": {"O": 0.94, "Si": 0.0, "Hf": 0.06, "Al": 0.0, "P": 0.0}, "lowest_empty_state_shares": {"O": 0.4, "Si": 0.0, "Hf": 0.58, "Al": 0.0, "P": 0.01}, "threshold_shift_V": -0.2, "largest_force_left_eV_per_angstrom": 0.109, "dopants": {"Al": {"effective_coordination_number": 4.1, "oxygen_bond_angstrom": 1.776, "share_of_its_oxygens_on_Si": 0.27, "share_of_its_oxygens_on_Hf": 0.68}, "P": {"effective_coordination_number": 3.93, "oxygen_bond_angstrom": 1.533, "share_of_its_oxygens_on_Si": 0.0, "share_of_its_oxygens_on_Hf": 0.62}}, "Si_O_Si_bridges": 45, "oxygens_on_one_Si": 6, "O_O_bonds": 0}, "structure_from_the_learned_potentials": {"cell_angstrom": [10.5, 10.5, 29.0], "elements": "O O Si O O Si O O O O Si Si O Si O O Si Si Si O Si O O O Si Si O O O O Si Si O O O O Si O O O O O Si O Si Si O Si O O O O Si O O O O O O O O Si O Si Si Si O O Si O O O O O Hf O O O O O O Hf Hf Hf Hf O Hf Hf O O O O O O O Hf O Hf O O O O O O Hf O Hf Hf O O Hf O Hf O O O O O Hf Hf Hf O O Hf O O O Hf O O O Hf Hf O O Hf O O O O Hf Hf O O O Al O O Al O O Al P O O O O Al O Al O O O Al O P", "tags": "1001110011011110011100101001010001101000000101000011000101100111111101012112212121111221111122222121122112221122212211111111222211122122121122221111111111111111111111", "positions_angstrom": [[10.086, 5.011, 11.582], [4.109, 6.675, 7.4], [1.584, 4.051, 7.923], [8.918, 9.046, 12.257], [7.472, 5.081, 11.309], [0.027, 3.94, 10.427], [2.352, 7.379, 5.646], [8.678, 5.124, 7.54], [3.677, 2.096, 9.896], [9.07, 3.695, 9.644], [1.629, 8.667, 6.367], [8.668, 4.69, 12.376], [1.146, 8.806, 12.75], [1.542, 9.067, 9.529], [6.355, 9.611, 12.138], [1.655, 8.47, 7.993], [7.398, 9.168, 8.456], [2.618, 8.424, 12.159], [7.798, 9.93, 11.477], [3.759, 2.745, 14.955], [3.836, 0.393, 6.225], [2.869, 3.189, 7.455], [3.156, 7.165, 12.923], [0.127, 3.354, 7.759], [2.948, 3.446, 13.673], [7.943, 5.652, 6.176], [7.91, 9.407, 5.356], [0.15, 9.322, 10.37], [6.96, 10.434, 7.536], [2.457, 8.182, 10.539], [5.672, 6.67, 7.82], [6.789, 10.482, 5.915], [5.194, 10.15, 5.675], [2.109, 0.076, 9.475], [3.661, 9.664, 12.438], [5.534, 3.272, 6.581], [10.447, 9.566, 12.003], [0.074, 8.82, 5.879], [6.182, 8.06, 8.515], [6.534, 6.389, 6.488], [7.602, 4.289, 5.304], [2.514, 9.981, 5.973], [3.943, 3.288, 6.226], [4.696, 10.176, 10.12], [9.007, 8.393, 6.082], [4.951, 10.301, 11.725], [3.984, 0.674, 7.83], [2.973, 6.073, 6.394], [8.116, 2.613, 7.207], [3.692, 1.853, 5.471], [0.183, 2.457, 11.055], [1.362, 4.35, 9.566], [9.042, 3.619, 8.054], [3.614, 4.779, 5.571], [7.008, 1.477, 5.271], [5.178, 6.302, 11.217], [8.846, 6.849, 5.529], [1.424, 3.641, 14.054], [8.489, 5.454, 13.815], [8.65, 8.45, 7.68], [5.913, 5.393, 8.788], [3.611, 0.603, 9.345], [8.231, 0.998, 11.455], [9.537, 1.811, 12.014], [4.361, 2.575, 11.256], [6.038, 5.174, 10.48], [7.713, 7.966, 15.4], [5.352, 3.75, 10.857], [7.038, 2.917, 6.041], [7.771, 9.537, 9.93], [1.665, 5.462, 7.145], [5.143, 1.382, 12.027], [0.5, 6.008, 23.723], [6.946, 5.437, 16.23], [0.013, 2.513, 18.132], [8.14, 7.75, 21.714], [5.42, 0.754, 21.909], [9.115, 9.6, 20.046], [8.184, 2.498, 23.669], [6.578, 3.161, 15.031], [0.494, 2.509, 23.728], [5.509, 9.631, 18.06], [3.217, 7.869, 19.527], [0.35, 5.748, 18.359], [5.152, 4.5, 15.35], [0.493, 9.511, 23.729], [6.892, 4.249, 23.296], [8.398, 7.645, 19.573], [9.297, 0.84, 18.249], [7.514, 2.879, 17.895], [6.609, 0.58, 19.116], [6.087, 4.055, 19.577], [8.14, 4.247, 21.711], [8.184, 9.495, 23.675], [5.419, 4.254, 21.906], [1.642, 7.76, 23.3], [0.169, 0.756, 21.912], [2.912, 0.679, 19.648], [2.89, 7.766, 21.713], [4.164, 1.048, 17.731], [5.089, 7.731, 18.547], [8.14, 0.746, 21.716], [5.419, 7.757, 21.908], [1.16, 1.119, 18.928], [5.578, 2.388, 18.594], [0.167, 7.759, 21.913], [4.304, 2.505, 22.195], [6.89, 7.75, 23.299], [9.095, 2.512, 20.031], [7.113, 6.187, 19.127], [1.64, 0.759, 23.303], [8.189, 5.994, 23.669], [9.555, 2.504, 22.198], [4.153, 2.238, 20.049], [5.743, 2.502, 23.723], [2.935, 9.511, 23.674], [9.174, 4.742, 17.794], [1.772, 2.501, 16.752], [5.243, 5.655, 18.442], [0.049, 9.745, 18.319], [8.038, 3.701, 16.192], [3.552, 9.115, 17.377], [3.882, 4.778, 13.676], [8.07, 4.317, 19.536], [2.891, 4.257, 21.71], [2.94, 6.009, 23.664], [2.938, 2.512, 23.672], [9.557, 6.003, 22.197], [1.718, 9.298, 19.545], [6.58, 10.001, 16.308], [0.902, 4.029, 19.048], [9.553, 9.506, 22.201], [6.889, 0.749, 23.3], [4.282, 9.656, 19.977], [5.747, 6.003, 23.72], [4.307, 6.006, 22.192], [9.476, 5.921, 20.086], [0.169, 4.254, 21.912], [9.918, 2.98, 16.093], [2.101, 6.86, 18.176], [1.645, 4.257, 23.298], [4.303, 9.506, 22.199], [5.742, 9.502, 23.727], [2.89, 0.763, 21.717], [9.214, 9.57, 16.493], [3.223, 1.639, 16.244], [1.174, 5.352, 16.368], [7.428, 8.569, 17.939], [2.533, 6.528, 16.464], [1.255, 9.843, 16.74], [10.003, 7.724, 18.383], [0.969, 3.702, 15.693], [2.589, 9.375, 16.189], [3.086, 2.871, 12.204], [5.78, 6.197, 14.08], [8.839, 3.084, 12.785], [4.162, 5.956, 16.559], [7.348, 6.413, 14.753], [4.05, 6.01, 20.001], [8.312, 0.789, 19.768], [3.141, 0.051, 15.381], [2.41, 8.022, 15.503], [4.898, 3.759, 17.314], [4.562, 6.226, 12.823], [10.433, 0.586, 12.634], [7.816, 9.061, 16.454]]}, "structure_after_r2SCAN": {"cell_angstrom": [10.5, 10.5, 29.0], "elements": "O O Si O O Si O O O O Si Si O Si O O Si Si Si O Si O O O Si Si O O O O Si Si O O O O Si O O O O O Si O Si Si O Si O O O O Si O O O O O O O O Si O Si Si Si O O Si O O O O O Hf O O O O O O Hf Hf Hf Hf O Hf Hf O O O O O O O Hf O Hf O O O O O O Hf O Hf Hf O O Hf O Hf O O O O O Hf Hf Hf O O Hf O O O Hf O O O Hf Hf O O Hf O O O O Hf Hf O O O Al O O Al O O Al P O O O O Al O Al O O O Al O P", "tags": "1001110011011110011100101001010001101000000101000011000101100111111101012112212121111221111122222121122112221122212211111111222211122122121122221111111111111111111111", "positions_angstrom": [[10.11, 5.055, 11.573], [4.109, 6.675, 7.4], [1.584, 4.051, 7.923], [8.923, 9.081, 12.239], [7.507, 5.183, 11.322], [0.038, 3.972, 10.422], [2.352, 7.379, 5.646], [8.678, 5.124, 7.54], [3.758, 2.141, 9.857], [9.075, 3.721, 9.646], [1.629, 8.667, 6.367], [8.696, 4.75, 12.369], [1.141, 8.854, 12.734], [1.552, 9.106, 9.516], [6.358, 9.654, 12.154], [1.655, 8.47, 7.993], [7.398, 9.168, 8.456], [2.616, 8.494, 12.146], [7.794, 9.964, 11.47], [3.826, 2.933, 14.853], [3.836, 0.393, 6.225], [2.869, 3.189, 7.455], [3.18, 7.242, 12.902], [0.127, 3.354, 7.759], [3.026, 3.621, 13.567], [7.943, 5.652, 6.176], [7.91, 9.407, 5.356], [0.158, 9.373, 10.35], [6.96, 10.434, 7.536], [2.462, 8.225, 10.534], [5.672, 6.67, 7.82], [6.789, 10.482, 5.915], [5.194, 10.15, 5.675], [2.136, 0.112, 9.488], [3.648, 9.74, 12.43], [5.534, 3.272, 6.581], [10.447, 9.614, 11.98], [0.074, 8.82, 5.879], [6.182, 8.06, 8.515], [6.534, 6.389, 6.488], [7.602, 4.289, 5.304], [2.514, 9.981, 5.973], [3.943, 3.288, 6.226], [4.726, 10.218, 10.128], [9.007, 8.393, 6.082], [4.96, 10.353, 11.733], [3.984, 0.674, 7.83], [2.973, 6.073, 6.394], [8.116, 2.613, 7.207], [3.692, 1.853, 5.471], [0.188, 2.491, 11.055], [1.37, 4.367, 9.559], [9.042, 3.619, 8.054], [3.614, 4.779, 5.571], [7.008, 1.477, 5.271], [5.209, 6.378, 11.139], [8.846, 6.849, 5.529], [1.51, 3.883, 13.927], [8.534, 5.497, 13.839], [8.65, 8.45, 7.68], [5.913, 5.393, 8.788], [3.64, 0.635, 9.347], [8.227, 1.034, 11.437], [9.529, 1.85, 12.0], [4.426, 2.628, 11.22], [6.08, 5.222, 10.465], [7.8, 8.156, 15.304], [5.456, 3.782, 10.868], [7.038, 2.917, 6.041], [7.767, 9.551, 9.93], [1.665, 5.462, 7.145], [5.15, 1.431, 12.035], [0.56, 6.27, 23.591], [6.98, 5.647, 16.155], [0.108, 2.764, 17.984], [8.2, 8.011, 21.582], [5.48, 1.016, 21.777], [9.176, 9.857, 19.914], [8.244, 2.759, 23.537], [6.619, 3.333, 14.979], [0.555, 2.77, 23.596], [5.576, 9.884, 17.932], [3.279, 8.129, 19.38], [0.417, 5.996, 18.219], [5.211, 4.693, 15.26], [0.553, 9.772, 23.597], [6.952, 4.51, 23.164], [8.466, 7.893, 19.434], [9.389, 1.107, 18.128], [7.584, 3.15, 17.766], [6.691, 0.829, 18.987], [6.163, 4.302, 19.462], [8.2, 4.508, 21.579], [8.244, 9.756, 23.542], [5.479, 4.515, 21.774], [1.702, 8.021, 23.168], [0.23, 1.018, 21.78], [2.991, 0.927, 19.522], [2.95, 8.027, 21.581], [4.253, 1.293, 17.6], [5.163, 7.98, 18.404], [8.2, 1.007, 21.584], [5.479, 8.019, 21.776], [1.268, 1.362, 18.754], [5.653, 2.645, 18.47], [0.228, 8.02, 21.781], [4.364, 2.766, 22.063], [6.951, 8.011, 23.167], [9.158, 2.765, 19.909], [7.192, 6.432, 19.003], [1.7, 1.02, 23.171], [8.249, 6.255, 23.537], [9.615, 2.765, 22.066], [4.228, 2.485, 19.921], [5.803, 2.764, 23.591], [2.996, 9.772, 23.542], [9.254, 4.994, 17.648], [1.849, 2.756, 16.623], [5.321, 5.903, 18.318], [0.116, 9.994, 18.187], [8.12, 3.943, 16.037], [3.57, 9.389, 17.326], [4.004, 4.914, 13.553], [8.143, 4.564, 19.397], [2.951, 4.518, 21.578], [3.001, 6.27, 23.532], [2.998, 2.774, 23.54], [9.617, 6.264, 22.065], [1.771, 9.549, 19.432], [6.6, 10.195, 16.146], [0.972, 4.288, 18.913], [9.613, 9.767, 22.068], [6.949, 1.01, 23.168], [4.355, 9.904, 19.851], [5.807, 6.264, 23.588], [4.368, 6.267, 22.06], [9.556, 6.181, 19.952], [0.229, 4.515, 21.78], [10.005, 3.225, 15.964], [2.17, 7.107, 18.04], [1.705, 4.518, 23.166], [4.363, 9.768, 22.067], [5.802, 9.764, 23.595], [2.95, 1.024, 21.585], [9.231, 9.865, 16.344], [3.285, 1.86, 16.143], [1.24, 5.596, 16.23], [7.496, 8.82, 17.811], [2.605, 6.755, 16.333], [1.281, 10.031, 16.58], [10.06, 7.979, 18.24], [1.046, 3.951, 15.557], [2.651, 9.606, 16.088], [3.141, 3.002, 12.117], [5.859, 6.391, 13.982], [8.841, 3.138, 12.765], [4.226, 6.181, 16.441], [7.41, 6.605, 14.674], [4.126, 6.277, 19.872], [8.385, 1.044, 19.633], [3.206, 0.279, 15.287], [2.545, 8.258, 15.39], [4.926, 3.996, 17.218], [4.627, 6.382, 12.747], [10.417, 0.626, 12.629], [7.862, 9.296, 16.315]]}, "run_times": ["melt and quench of 2 cells with the learned potential PET-MAD, 64 runs (166 atoms): 2,057 to 5,194 s each on 4 vCPUs (AMD EPYC, Intel Xeon).", "r²SCAN relaxation, 127 runs (166 atoms): 99 to 726 s each on 16 vCPUs (AMD EPYC, Intel Xeon).", "HSE06 single point, 4 runs (166 atoms): 439 to 823 s each on 16 vCPUs (AMD EPYC, Intel Xeon)."]}